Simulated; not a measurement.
{"formula": "NaCu3V4O12", "space_group": "Im-3", "property": "electric field gradients and quadrupole couplings", "method": {"name": "r²SCAN", "program": "dft", "known_error": "In our tests on 74 crystals, none a known magnet or with a U, 83 quadrupole couplings lay typically 10% from the measured ones, but small ones can be far off, and in four salts with nearly degenerate d orbitals Fe's Mössbauer splittings were mostly 1.6 to 3 times too large."}, "notes": ["The gradients are for atoms at rest. Vzz is the tensor's principal value of largest size. A coupling is the size of eQVzz/h, for the isotope's tabulated quadrupole moment Q (Stone, IAEA, INDC(NDS)-0833, 2021).", "The gradients are those of the magnetic state, whose order, uneven filling of the orbitals or slight distortion can give a site a gradient or an asymmetry that the structure's symmetry forbids. Where it makes a site's atoms differ, the largest is given. An NQR line leaves out the hyperfine field of that order, which would split it.", "The remaining notes are on the crystal's structure and ground state.", "r²SCAN binds monovalent Cu in oxides too weakly against divalent Cu and the metal, by about 0.1 eV for each Cu atom in our test against measurement. So it makes Cu₂O unstable against CuO and Cu, though the real one is stable.", "Without a U, r²SCAN can turn an insulating oxide or halide with moments into a metal.", "r²SCAN can give a metal moments that are too large, or that the real one lacks, and can choose the wrong order."], "caution": "Some of these results are doubtful; see the notes after them.", "structure": {"cell": {"a": 7.222}, "sites": [["Na", "2a", 0, 0, 0], ["Cu", "6b", 0, 0.5, 0.5], ["V", "8c", 0.25, 0.25, 0.25], ["O", "24g", 0, 0.186, 0.3028]], "relaxed_in": "r²SCAN", "starting_structure": "a calculated one from the Materials Cloud three-dimensional crystals database, as copied in the data set Massive Atomic Diversity"}, "values": {"sites": {"Na": {"Vzz_1e21_V_per_m2": 0.0}, "Cu": {"Vzz_1e21_V_per_m2": -5.87, "asymmetry": 0.11, "Vzz_axis": "along ⟨100⟩", "isotope": "63Cu", "quadrupole_coupling_size_MHz": 31.2, "highest_NQR_line_MHz": 15.6}, "V": {"Vzz_1e21_V_per_m2": 1.33, "asymmetry": 0.0, "isotope": "51V", "quadrupole_coupling_size_MHz": 1.68, "highest_NQR_line_MHz": 0.359}, "O": {"Vzz_1e21_V_per_m2": -3.57, "asymmetry": 0.28, "isotope": "17O", "quadrupole_coupling_size_MHz": 2.21, "highest_NQR_line_MHz": 0.654}}}, "ground_state": {"method": "r²SCAN", "program": "dft", "energy_above_hull_meV_per_atom": 33, "magnetic_order": "ferrimagnetic"}, "notes_on_the_results": {"notes": ["Among the atoms of Cu, Vzz lies along 3 different directions.", "By Löwdin's projections, Cu's d orbitals hold 9.39 electrons, and dxy + dx²−y² − (dxz + dyz)/2 − dz² is −0.49, with z along the axis of Vzz. These counts move charge from anions to cations, so they compare only between sites with like neighbours, and to about 0.03 electron. A positive imbalance makes Vzz more positive, but uneven p orbitals, which aren't counted, often outweigh it.", "At V and O, a coarser mesh of k-points may change the gradient by up to a quarter, or by 0.04 × 10²¹ V/m² where it is small."]}, "run_times": {"this_property": ["r²SCAN single point with electric field gradients, 2 runs (20 atoms, spin-polarised): 28 s (8×8×8 k-mesh) and 31 s (10×10×10 k-mesh) on 16 vCPUs (AMD EPYC).", "r²SCAN single point (20 atoms, 8×8×8 k-mesh, spin-polarised): 28 s on 16 vCPUs (AMD EPYC).", "Together these used 23 vCPU-minutes."]}}